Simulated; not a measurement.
{"formula": "Eu3Pd4As4", "space_group": "Pmmm", "property": "relaxed structure and formation energy", "method": {"name": "r²SCAN", "program": "dft", "known_error": "On compounds other than oxides and halides in our tests, it missed measured formation enthalpies by 0.06 eV per atom and volumes by 1.6% on average. Its competing phases and elements may have used any of our builds. Put on one zero, their energies agreed within 0.13 meV per atom in nine of ten, but about one magnetic run in fifty ended in another state."}, "notes": ["A learned potential took the relaxation's first steps, and DFT finished it. No distortion of lower symmetry was looked for, except any that an order of spins or orbitals brings, so the crystal may be unstable against one.", "The hull is built from a list of measured and predicted phases of these elements, in the same method. Most of those were relaxed by a learned potential and then loosely by DFT, which in a few left the potential's cell as it was.", "In our tests the cohesive energies of 22 transition metals missed by 0.4 eV per atom on average, and a compound carries its elements' errors in proportion.", "The states at the Fermi level are averaged over about 0.1 eV.", "A label such as Eu1 counts that element's sites, in the structure's order.", "Our list of phases has no other structure of this formula, so none was compared.", "r²SCAN puts Eu's filled 4f levels too high, which narrows the gap of a compound of divalent Eu or closes it, and its volume can be 5% too small.", "r²SCAN can choose the wrong magnetic order in a metal."], "structure": {"cell": {"a": 4.16, "b": 4.307, "c": 12.764}, "sites": [["Eu", "1a", 0, 0, 0], ["Eu", "2r", 0, 0.5, 0.2987], ["Pd", "1c", 0, 0, 0.5], ["Pd", "1h", 0.5, 0.5, 0.5], ["Pd", "2s", 0.5, 0, 0.1898], ["As", "2s", 0.5, 0, 0.3828], ["As", "2t", 0.5, 0.5, 0.0997]], "relaxed_in": "r²SCAN", "before_relaxation": {"source": "a calculated one from the Materials Project", "space_group": "Pmmm", "cell": {"a": 4.183, "b": 4.309, "c": 12.761}, "sites": [["Eu", "1a", 0, 0, 0], ["Eu", "2r", 0, 0.5, 0.2989], ["Pd", "1c", 0, 0, 0.5], ["Pd", "1h", 0.5, 0.5, 0.5], ["Pd", "2s", 0.5, 0, 0.19], ["As", "2s", 0.5, 0, 0.383], ["As", "2t", 0.5, 0.5, 0.1002]]}}, "values": {"formation_energy_eV_per_atom": -1.04, "energy_above_hull_meV_per_atom": 0, "cohesive_energy_eV_per_atom": 4.17, "band_gap_eV": 0.0, "states_at_fermi_level_per_eV_per_atom": 0.69, "unenhanced_sommerfeld_coefficient_mJ_per_K2_per_mol_of_atoms": 1.62, "density_g_per_cm3": 8.58, "volume_Å3_per_atom": 20.79, "magnetic_order": "antiferromagnetic", "kind_of_order_is_decided_in_this_method": true, "net_moment_μB_per_formula_unit": 0.0, "dimensions_of_bonding": 3, "is_polar": false, "nearest_neighbours_Å": {"Pd–As": 2.44, "Eu–As": 3.18, "Eu–Pd": 3.19}, "neighbours": {"Eu1": "4 Pd at 3.19 Å and 8 As at 3.25 Å", "Eu2": "6 As (4 at 3.18 and 2 at 3.28 Å) and 8 Pd (4 at 3.30, 2 at 3.31 and 2 at 3.35 Å) [EuAs₆ trigonal prism]", "Pd1": "4 As at 2.56 Å, 4 Pd at 2.99 Å and 4 Eu at 3.35 Å", "Pd2": "4 As at 2.62 Å, 4 Pd at 2.99 Å and 4 Eu at 3.31 Å", "Pd3": "3 As (2 at 2.44 and 1 at 2.46 Å) and 6 Eu (2 at 3.19 and 4 at 3.30 Å) [PdAs₃ trigonal plane]", "As1": "5 Pd (1 at 2.46, 2 at 2.56 and 2 at 2.62 Å) and 4 Eu at 3.18 Å", "As2": "2 Pd at 2.44 Å, 1 As at 2.55 Å and 6 Eu (4 at 3.25 and 2 at 3.28 Å)"}, "lowest_mixture_of_other_formulas": [{"formula": "EuPdAs", "space_group": "P6_3/mmc", "share_of_atoms": 0.545, "formation_energy_eV_per_atom": -1.154, "structure_is_from": "the Materials Project"}, {"formula": "EuPd2As2", "space_group": "I4/mmm", "share_of_atoms": 0.455, "formation_energy_eV_per_atom": -0.876, "structure_is_from": "the Materials Project"}], "energy_above_that_mixture_meV_per_atom": -12}, "notes_on_the_results": {"notes": ["Through its 8 As, Eu1 shares faces with 4 Eu, edges with 8 Eu and 4 Pd, and corners with 8 Eu and 8 Pd. Through its 6 As, Eu2 shares faces with 2 Eu, edges with 4 Eu and 8 Pd, and corners with 8 Eu (Eu–As–Eu 135 to 141°) and 8 Pd. Through their 4 As, Pd1 and Pd2 each share edges with 4 Eu and 6 Pd, and corners with 8 Eu and 4 Pd (Pd–As–Pd 125 to 126°). Through its 3 As, Pd3 shares edges with 6 Eu, and corners with 4 Eu and 6 Pd (Pd–As–Pd 124 to 126°).", "The formation energy is relative to distorted bcc Eu (antiferromagnetic in r²SCAN), fcc Pd (ferromagnetic in r²SCAN, unlike the real metal; the moments lower that metal by about 10 meV per Pd atom) and black As (not its usual form).", "The relaxed crystal is itself among the listed phases, one from the Materials Project, and the Materials Project or the COD lists a sample in its space group."]}, "run_times": {"relaxation_and_ground_state": ["r²SCAN single point, 4 runs (11 atoms, spin-polarised): from 31 s (36 k-points) to 70 s (196 k-points, light settings) on 4 vCPUs (AMD EPYC), summing to 3.0 min.", "r²SCAN single point, 17 runs (spin-polarised): from 11 s (11 atoms, 200 k-points, light settings) to 70 s (22 atoms, 192 k-points) on 16 vCPUs (AMD EPYC), summing to 8.7 min.", "r²SCAN relaxation, 2 runs (spin-polarised): 30 s (11 atoms, 168 k-points, 5 steps) and 92 s (22 atoms, 192 k-points, 4 steps) on 16 vCPUs (AMD EPYC).", "r²SCAN single point with band energies (22 atoms, 192 k-points, bands at 105 k-points, spin-polarised): 2.2 min on 16 vCPUs (AMD EPYC).", "Together these used 3.7 vCPU-hours."]}}